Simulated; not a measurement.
{"formula": "ScF3", "space_group": "Pm-3m", "property": "Seebeck coefficient against doping and temperature", "of": {"carriers": "holes"}, "method": {"name": "Boltzmann equation at a constant relaxation time, on HSE06's bands with spin–orbit coupling, as our own script fitted them to its levels and r²SCAN's", "program": "The DFT code and BoltzTraP2 26.3.1"}, "notes": ["BoltzTraP2 interpolated the bands from 84 k-points that symmetry leaves distinct, and misses further points near the edges by about 2 meV.", "Each mass is that of one parabolic band with as many holes and the same conductivity or Seebeck coefficient.", "While one sign of carrier conducts, the coefficient depends on how the relaxation time changes with energy, and not on its length. The second set of values has scattering in proportion to the density of states, which in doped crystals missed measurements by more, nearly always falling short, and sometimes had the wrong sign.", "Doping only moves the Fermi level in the static crystal's bands, which is crude at 10²¹ per cm³. Phonon drag and polarons are left out, and whether the crystal can be so doped or so heated isn't calculated.", "The remaining notes are on the crystal's structure and ground state.", "The gap of a halide in r²SCAN is typically 25 to 35% too narrow, by our tests."], "caution": "Some of these results are doubtful; see the notes after them.", "structure": {"cell": {"a": 4.03}, "sites": [["Sc", "1a", 0, 0, 0], ["F", "3d", 0.5, 0, 0]], "relaxed_in": "r²SCAN", "starting_structure": "a measured one from the Crystallography Open Database"}, "values": {"net_doping_per_cm3": [1e+18, 1e+19, 1e+20, 1e+21], "seebeck_coefficient_microvolt_per_K": {"300 K": [819, 621, 423, 229], "600 K": [878, 680, 482, 283], "900 K": [910, 712, 513, 315]}, "seebeck_coefficient_with_scattering_by_density_of_states_microvolt_per_K": {"300 K": [734, 536, 343, 187], "600 K": [853, 654, 457, 264], "900 K": [891, 692, 494, 297]}, "conductivity_over_relaxation_time_1e18_per_ohm_m_s": {"300 K": [0.0072, 0.072, 0.72, 7.1], "600 K": [0.007, 0.07, 0.7, 7.0], "900 K": [0.0066, 0.067, 0.66, 6.6]}, "fermi_level_below_the_valence_band_top_eV": {"300 K": [-0.17, -0.11, -0.05, 0.01], "600 K": [-0.4, -0.28, -0.17, -0.04], "900 K": [-0.65, -0.47, -0.29, -0.11]}, "conductivity_mass_in_electron_masses": {"300 K": [3.9, 3.9, 3.9, 4.0], "600 K": [4.0, 4.0, 4.0, 4.1], "900 K": [4.2, 4.2, 4.2, 4.3]}, "seebeck_mass_in_electron_masses": {"300 K": [12, 12, 12, 12], "600 K": [9.8, 9.9, 9.8, 9.6], "900 K": [8.4, 8.4, 8.4, 8.2]}, "highest_power_factor_over_relaxation_time_1e10_W_per_m_K2_s": {"300 K": 37, "600 K": 56, "900 K": 65}, "doping_at_that_power_factor_per_cm3": {"300 K": 1e+21, "600 K": 1e+21, "900 K": 1e+21}, "seebeck_coefficient_at_that_power_factor_microvolt_per_K": {"300 K": 229, "600 K": 283, "900 K": 315}, "gap_of_these_bands_eV": 8.77}, "ground_state": {"method": "r²SCAN", "program": "dft", "energy_above_hull_meV_per_atom": 0, "magnetic_order": "none"}, "notes_on_the_results": {"notes": ["The bands are r²SCAN's, corrected by a fit to HSE06's own levels at 58 k-points. Near the edges the fit misses a point that is left out of it by about 2 meV, on average.", "The bands have a gap of 8.77 eV, against a gap of 6.99 eV in r²SCAN with spin–orbit coupling.", "Within 0.3 eV of their top, the valence bands have maxima at R (one valley), at M (one valley, 0.02 eV lower) and at R (one valley, 0.06 eV lower). Valleys with a barrier of under 15 meV between them count as one.", "The highest power factor is sought among the dopings of 10¹⁷ to 10²¹ per cm³ that give the coefficient the carriers' own sign, and leave the Fermi level within 0.5 eV of the gap. At 300, 600 and 900 K it is still rising at one of those limits."], "on_the_method": {"known_error": "In our only tests with gaps over 1 eV in r²SCAN, on three oxides and TiCoSb, whose gaps reach 2.2 eV, it fell short of all 14 measured coefficients, typically by a third."}}, "run_times": {"this_property": ["r²SCAN+SOC single point with band energies, 3 runs (4 atoms, 128 k-points): from 7 s (bands at 10 k-points) to 15 s (bands at 89 k-points) on 4 vCPUs (AMD EPYC), summing to 30 s.", "Gaussian-process model of a hybrid's correction to the bands, 3 runs: 1 to 2 s each on 4 vCPUs (AMD EPYC), summing to 5 s.", "HSE06+SOC single point with band energies, 2 runs (4 atoms, 5×5×5 k-mesh, light settings): 25 s (bands at 20 k-points) and 35 s (bands at 28 k-points) on 16 vCPUs (AMD EPYC).", "BoltzTraP2, band interpolation and Boltzmann transport (4 atoms, 9 bands, 84 irreducible k-points): 7 s on 4 vCPUs (AMD EPYC).", "BoltzTraP2, band interpolation and search for valleys (4 atoms, 9 bands, 84 irreducible k-points): 3 s on 4 vCPUs (AMD EPYC).", "Together these used 19 vCPU-minutes."]}}